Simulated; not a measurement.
{"formula": "Ba3Au4In4", "space_group": "Immm", "property": "electric field gradients and quadrupole couplings", "method": {"name": "r²SCAN", "program": "dft", "known_error": "These runs use's own PAW data, which differ from the ground state's."}, "notes": ["The gradients are for atoms at rest. Vzz is the tensor's principal value of largest size. A coupling is the size of eQVzz/h, for the isotope's tabulated quadrupole moment Q (Stone, IAEA, INDC(NDS)-0833, 2021). A site's number counts its element's sites in the structure's order.", "Spin–orbit coupling is left out, which can move the gradients at and beside Au and In. In our tests it moved some heavy elements' by next to nothing, and Bi's in Bi₂Se₃ by over half."], "caution": "Some of these results are doubtful; see the notes after them.", "values": {"sites": {"Ba1": {"Vzz_1e21_V_per_m2": 5.88, "asymmetry": 0.95, "isotope": "137Ba", "quadrupole_coupling_size_MHz": 33.5, "highest_NQR_line_MHz": 19.1}, "Ba2": {"Vzz_1e21_V_per_m2": 5.74, "asymmetry": 0.29, "isotope": "137Ba", "quadrupole_coupling_size_MHz": 32.8, "highest_NQR_line_MHz": 16.6}, "Au1": {"Vzz_1e21_V_per_m2": 31.3, "asymmetry": 0.09, "Vzz_axis": "along a", "isotope": "197Au", "quadrupole_coupling_size_MHz": 414, "highest_NQR_line_MHz": 207}, "Au2": {"Vzz_1e21_V_per_m2": -6.0, "asymmetry": 0.01, "Vzz_axis": "along c (towards a neighbouring In)", "isotope": "197Au", "quadrupole_coupling_size_MHz": 79.4, "highest_NQR_line_MHz": 39.7}, "In1": {"Vzz_1e21_V_per_m2": -3.31, "asymmetry": 0.21, "isotope": "115In", "quadrupole_coupling_size_MHz": 61.8, "highest_NQR_line_MHz": 10.3}, "In2": {"Vzz_1e21_V_per_m2": 12.9, "asymmetry": 0.52, "isotope": "115In", "quadrupole_coupling_size_MHz": 241, "highest_NQR_line_MHz": 39.3}}}, "structure": {"cell": {"a": 4.629, "b": 4.776, "c": 28.913}, "sites": [["Ba", "2a", 0, 0, 0], ["Ba", "4j", 0.5, 0, 0.3516], ["Au", "4i", 0, 0, 0.451], ["Au", "4j", 0.5, 0, 0.1943], ["In", "4i", 0, 0, 0.2507], ["In", "4j", 0.5, 0, 0.0984]], "relaxed_in": "r²SCAN", "starting_structure": "a calculated one from the Alexandria database"}, "ground_state": {"method": "r²SCAN", "program": "dft", "energy_above_hull_meV_per_atom": 24, "magnetic_order": "none"}, "notes_on_the_results": {"notes": ["At Au2, a coarser mesh of k-points changes the gradient by 8%.", "By Löwdin's projections in the DFT code, Au1's d orbitals hold 9.70 electrons, and dxy + dx²−y² − (dxz + dyz)/2 − dz² is −0.04, with z along the axis of Vzz; Au2's d orbitals hold 9.63 electrons, and dxy + dx²−y² − (dxz + dyz)/2 − dz² is 0.00, with z along the axis of Vzz. These counts move charge from anions to cations, so they compare only between sites with like neighbours, and to about 0.03 electron. A positive imbalance makes Vzz more positive, but uneven p orbitals, which aren't counted, often outweigh it.", "The gradient at Au1 and Au2 is less sure than the known error says. Those of linear gold(I) were 11 to 38% too small, and those of square-planar gold(III) up to 1.9 mm/s off, most of all where the measured one is near zero.", "At Ba1, Ba2, In1 and In2, a coarser mesh of k-points may change the gradient by up to a quarter, or by 0.04 × 10²¹ V/m² where it is small.", "Where the asymmetry is near 1, Vzz's sign and axis say little.", "The remaining notes are on the crystal's structure and ground state.", "Another structure of this formula, one from Alexandria in space group Immm too but with its atoms arranged differently, lies 9 meV per atom below the crystal."]}, "run_times": {"this_property": ["r²SCAN single point with electric field gradients (11 atoms, 675 k-points): 2.0 min on 4 vCPUs (Intel Xeon).", "r²SCAN single point with electric field gradients on a coarser k-mesh as a check (11 atoms, 288 k-points): 35 s on 4 vCPUs (Intel Xeon).", "r²SCAN single point (11 atoms, 288 k-points): 44 s on 4 vCPUs (AMD EPYC).", "Together these used 13 vCPU-minutes."]}}